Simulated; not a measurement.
{"formula": "K2TaF7", "space_group": "P2_1/c", "property": "spin–orbit splittings at the band edges", "method": {"name": "r²SCAN with spin–orbit coupling", "program": "dft", "known_error": "In our tests on 11 semiconductors with no atom heavier than tellurium, r²SCAN's split-off energies were typically 5% under the measured ones (in Carrier and Wei, arXiv:cond-mat/0403409), while its gaps are usually too narrow, and its spin splittings have had only one test against measurement (Sakano et al., arXiv:1205.3005)."}, "notes": ["The bands, and so the gap, were made self-consistent with spin–orbit coupling, with no atom moved.", "The crystal has an inversion, which with time reversal keeps every level twofold, so no band's spins are split.", "Coordinates of k are in the reciprocal axes of the conventional cell.", "The remaining notes are on the crystal's structure and ground state.", "The gap of a halide in r²SCAN is typically 25 to 35% too narrow, by our tests."], "values": {"r²SCAN_gap_without_the_coupling_eV": 6.39, "r²SCAN_gap_with_the_coupling_eV": 6.3, "valence_top_at": "zone-boundary point k = (0.5, 0, 0)", "conduction_bottom_at": "zone-boundary point k = (0.5, 0, 0)", "valence_spin_splitting_meV": 0, "valence_spin_splitting_coefficient_α_eV_Å": 0, "conduction_spin_splitting_meV": 0, "conduction_spin_splitting_coefficient_α_eV_Å": 0}, "structure": {"cell": {"a": 5.784, "b": 12.664, "c": 8.505, "beta": 89.95}, "sites": [["K", "4e", 0.2361, 0.2173, 0.0553], ["K", "4e", 0.2367, 0.56, 0.1798], ["Ta", "4e", 0.2742, 0.6289, 0.7199], ["F", "4e", 0.0435, 0.6075, 0.8884], ["F", "4e", 0.0443, 0.744, 0.6981], ["F", "4e", 0.1938, 0.6256, 0.4986], ["F", "4e", 0.2076, 0.0216, 0.2081], ["F", "4e", 0.4343, 0.0768, 0.8697], ["F", "4e", 0.4635, 0.7423, 0.2069], ["F", "4e", 0.4656, 0.6101, 0.9088]], "relaxed_in": "r²SCAN", "starting_structure": "a measured one from the Crystallography Open Database"}, "ground_state": {"method": "r²SCAN", "program": "dft", "energy_above_hull_meV_per_atom": 0, "magnetic_order": "none"}, "notes_on_the_results": {"notes": ["Without the coupling, neither edge is a threefold level that lies clear of the other bands, so no split-off energy is given."]}, "run_times": {"this_property": ["r²SCAN+SOC single point with band energies (40 atoms, 16 k-points, with a search for the band edges over many further k-points): 37 s on 16 vCPUs (AMD EPYC)."]}}